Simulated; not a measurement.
{"step": "BF2* → BF* + F*", "face": "Rh(111)", "about": "Part of a network of reactions for the thermal atomic layer deposition of Rh on itself. The slab was cut from the crystal at rev-vdW-DF2's lattice (a = 3.811 Å), and is 6.6 Å thick, with its lowest 50% of atoms held. In rev-vdW-DF2's tests of this slab with Cl, CO and an adatom, a finer k-mesh than the energies' moved an energy of adsorption by up to 0.01 eV (0.6%), a wider cell (where the site was the same) by 0.04 eV (2.1%), and more held layers by 0.06 eV (3.0%), where the percentages are of those energies' mean size. The clean slab has no moment in rev-vdW-DF2, but r²SCAN+rVV10 has a magnetic state that is 3 meV an atom lower, which isn't used.", "method": "Plane-wave PAW DFT in our DFT code. rev-vdW-DF2 made the structures and vibrations, from starts that learned potentials proposed, and r²SCAN+rVV10, optB88-vdW and RPBE are single points on those structures. optB88-vdW is close kin to rev-vdW-DF2, so their agreement shows little, and RPBE has no dispersion, so it binds large fragments too weakly. A star marks what is adsorbed. Each fragment is alone in its cell on a clean face, where a film that grows is crowded and rough. Energies are electronic, with no zero-point energy unless they say so. The slab is Rh64, with its lowest 32 atoms held, in a cell of 1.01 nm² by 22.5 Å, with a dipole correction. Its k-mesh is 2×2 shifted for structures and 3×3 shifted for energies, which are extrapolated from a Gaussian smearing of 0.2 eV. Each energy had a search for lower electronic states. rev-vdW-DF2's also tested for a magnet, and the other methods have spin only where it found one. Wavenumbers are with the slab held still, so by the reduced mass the stretch of a bond to one of its atoms is too low, by up to about half where that atom is much the lighter. Reactants and products are each at their lowest found, and apart, from runs that aren't among those timed here. Atoms count as bonded within 1.22 times the sum of their covalent radii plus 0.1 Å, and hollows of different stacking aren't told apart.", "search": "The learned potential PET-MAD began 18 scans and 40 guesses with the bonds half made, and refined the lowest, which it also tried at 24 other places. Another learned potential climbed from 32 copies of the lowest tops. DFT tried 1 of the lowest paths, and a lower one may exist. Moves between sites and conformers are taken to be faster than the step. One calculator jumped between all these structures, which is the likely cause of any warning on its trajectory's energy.", "known_errors": ["Against 15 barriers of small molecules on Ru, Rh, Ir and NiAl, derived from measurements (three are those of functionals that match molecular beams, one of them RPBE), the mean absolute error was 0.41 eV (46% of the mean size) in rev-vdW-DF2, 0.50 (55%) in r²SCAN+rVV10, 0.35 (39%) in optB88-vdW and 0.16 (18%) in RPBE. On average rev-vdW-DF2 put the 7 from the gas 0.56 eV (77%) too low, the 5 splittings on the surface 0.29 eV (31%) too low and the 3 recombinations 0.28 eV (22%) too high. In rev-vdW-DF2, 29 differences between them of over 0.2 eV (0.87 on average) were 58% off, and 86% had the right sign. So rev-vdW-DF2 missed our pass mark (0.2 eV and 25%, with differences under 50% off and 85% right in sign). RPBE met it. Trends between faces are barely tested. No measured case had a halogen, a precursor or a large ligand, or was on Mo or a silicide.", "A random 162 steps were searched again on PET-MAD alone, about three times as hard and from another seed. In rev-vdW-DF2 its top was over 0.1 eV lower (about 14% of a typical barrier) in 24, and that much higher in 11. Only 10 of the lower ones were converged saddles that lead to the products, and those were at most 0.5 eV lower.", "As a test of the program alone, VASP made r²SCAN+rVV10 single points on the same structures for 1099 steps of smaller fragments without spin. Its barriers differed from our DFT code's by a mean 0.004 eV (0.6% of their mean size), and by at most 0.03."], "outcome": "The top is a saddle that was converged on DFT's forces, with a negative curvature along its mode. DFT relaxations from its two sides gave the structures before and after it. Those could stop at 0.05 eV/Å, so either may be a shelf and no true minimum.", "top_above_the_reactants_eV": {"rev-vdW-DF2": 0.91, "r²SCAN+rVV10": 0.88, "optB88-vdW": 0.95, "RPBE": 1.02, "range": "0.14 eV, 15% of their mean size (0.07 eV without RPBE)"}, "reaction_energy_eV": {"rev-vdW-DF2": 0.46, "r²SCAN+rVV10": 0.32, "optB88-vdW": 0.53, "RPBE": 0.64, "range": "0.32 eV, 66% of their mean size (0.21 eV without RPBE)", "signs": "agree"}, "rates": {"about": "By transition-state theory, at kT/h over the highest in free energy of the top and the two sides, with no tunnelling, diffusion or count of equivalent paths. Where two fragments meet, a constant is per site, and is to be multiplied by both coverages. The adsorbate's atoms vibrate harmonically on a rigid slab, with imaginary modes and those under 50 cm⁻¹ raised to that, which understates the entropy of what is loosely bound.", "°C": [200, 300, 400], "forward": {"rev-vdW-DF2_zero_point_change_to_the_top_eV": -0.06, "rev-vdW-DF2_prefactor_over_the_top_at_300_°C_per_s": "2.1e+12", "log10_rate_constant_per_s": {"rev-vdW-DF2": [3.2, 4.8, 6.0], "r²SCAN+rVV10": [3.5, 5.1, 6.2], "optB88-vdW": [2.8, 4.5, 5.7], "RPBE": [2.0, 3.8, 5.2], "range": [1.5, 1.3, 1.0], "range_without_RPBE": [0.7, 0.6, 0.5]}}, "backward": {"rev-vdW-DF2_zero_point_change_to_the_top_eV": -0.01, "rev-vdW-DF2_prefactor_over_the_top_at_300_°C_per_s": "8.0e+12", "log10_rate_constant_per_s": {"rev-vdW-DF2": [8.2, 9.1, 9.6], "r²SCAN+rVV10": [6.9, 8.0, 8.7], "optB88-vdW": [8.5, 9.3, 9.9], "RPBE": [8.8, 9.6, 10.1], "range": [1.9, 1.6, 1.4], "range_without_RPBE": [1.6, 1.3, 1.2]}}}, "in_rev-vdW-DF2": {"apart": {"BF2*": "B to 1 Rh", "BF*": "B to 3 Rh", "F*": "F to 3 Rh"}, "along_the_path": {"before": {"eV_against_the_top_on_the_structures_mesh": -0.9, "parting_F1–B2_Å": 1.36, "bonded": "B to 2 Rh"}, "top": {"eV_against_the_top_on_the_structures_mesh": 0.0, "parting_F1–B2_Å": 2.23, "bonded": "F to 1 Rh; B to 2 Rh"}, "after": {"eV_against_the_top_on_the_structures_mesh": -0.22, "parting_F1–B2_Å": 3.4, "bonded": "F to 1 Rh; B to 3 Rh"}}, "at_the_top": {"bonds_to_the_slab_Å": {"F1–Rh(s)": [2.0], "B2–Rh(s)": [2.06, 2.06]}, "own_bonds_Å": {"B2–F3": 1.3}, "bader_charge_e": -0.27, "bader_charges_e": {"F1": -0.6, "B2": 1.15, "F3": -0.82}, "work_function_eV": {"clean": 5.43, "with_it": 5.92}, "d_band_centre_of_the_bonded_atoms_when_clean_eV": -1.77, "largest_move_of_a_slab_atom_Å": 0.08, "wavenumbers_cm-1": "244i 58 84 137 239 336 358 449 1322", "structure_Å": "F1 0.00 0.00 2.04; B2 -1.90 1.10 1.59; F3 -2.15 1.24 2.86; Rh(s) 0.24 -0.14 0.06; Rh(s) -1.12 2.24 0.07; Rh(s) -2.50 -0.15 0.07"}}, "run_times": ["a search for a fragment's poses with the learned potential PET-MAD (67 atoms): 328 s on 16 vCPUs (Intel Xeon).", "a search for a step's saddles with the learned potential PET-MAD (67 atoms): 1,055 s on 16 vCPUs (Intel Xeon).", "rev-vdW-DF2 search for a saddle and its ends in our DFT code, with the learned potential PET-MAD choosing the steps (67 atoms): 503 s on 16 vCPUs (Intel Xeon).", "rev-vdW-DF2 relaxation of a slab in our DFT code (64 atoms): 27 s on 16 vCPUs (AMD EPYC).", "rev-vdW-DF2 single point on a slab in our DFT code, with a search for lower electronic states, 3 runs (64 to 67 atoms): 21 to 268 s each on 16 vCPUs (AMD EPYC).", "r²SCAN+rVV10 single point on a slab in our DFT code, with a search for lower electronic states, 2 runs (64 to 67 atoms): 103 to 460 s each on 16 vCPUs (AMD EPYC, Intel Xeon).", "optB88-vdW single point on a slab in our DFT code, with a search for lower electronic states, 2 runs (64 to 67 atoms): 43 to 50 s each on 16 vCPUs (AMD EPYC).", "RPBE single point on a slab in our DFT code, with a search for lower electronic states, 2 runs (64 to 67 atoms): 26 to 40 s each on 16 vCPUs (AMD EPYC).", "searches for saddles and their ends with a learned potential, and not DFT (67 atoms): 14 s on one shared H100.", "rev-vdW-DF2 force constants of an adsorbate by finite differences in our DFT code (67 atoms): 258 s on 16 vCPUs (AMD EPYC)."]}